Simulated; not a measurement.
{"material": "ZrO2 with Mg on 3.12% of the cation sites, compensating vacancies on 1.56% of the O sites and uncompensated vacancies on 1.56% of the O sites, stress-free", "series": ["ZrO2 with 1 Mg on cation sites, 1 anion vacancy and n uncompensated anion vacancies, in a cell of 32 formula units, stress-free: the number n changes", "Fluorite oxides with 1 Mg on cation sites, 1 anion vacancy and 1 uncompensated anion vacancy, in a cell of 32 formula units, stress-free: the host changes", "ZrO2 with 1 X on cation sites, 1 anion vacancy and 1 uncompensated anion vacancy, in a cell of 32 formula units, stress-free: the element X changes"], "method": "Plane-wave PAW DFT in our DFT code, with static nuclei, in a neutral periodic cell of 32 formula units, Zr31MgO62. Structures were searched with the learned potential PET-MAD, which also proposed the steps, and relaxed on r²SCAN+rVV10's forces at the k-point (¼, ¼, ¼). Values in r²SCAN, PBEsol and LDA are each relaxed again in that functional, on its own lattice, and HSE06's are single points on the r²SCAN+rVV10 structures. Energies, gaps and charges are taken on four k-points that include Γ, after a search for lower electronic states, which also tries spin in the main method, and in the others if the gap is narrow. A gap is between the last filled and the first empty level there, a defect's included. The smooth cutoff is centred at 570 eV, or 510 eV in HSE06. The cell's edges are free and its angles held. The polar phase's long axis is a, its polar and spacer layers alternate along b, and its polar axis is c. Space groups are those of the pure oxides. The starting state was tested for a plateau by relaxing its atoms further, towards 0.001 eV/Å, and then its cell if they moved, and any fall of over 0.5 meV per formula unit was kept. The reversed states and any minimum on a route weren't tested so. The cations are in one fixed quasi-random arrangement. Coordinations are Hoppe's effective ones, with their weighted bond lengths. The dopants' and vacancies' sites aren't searched again in the reversed state, so it can differ in energy. Uniform reversal is a climbing elastic band on which the rows of anions along c are held in step, as is the ions' net shift along a and b. The atoms are otherwise free. A barrier is its top over the starting state. That top wasn't tested for a second unstable direction, so a lower way may lie beside it. The polarisation is half the charge that a reversal moves along c, by Berry phases. Those phases, and the images' and the reversed state's energies, are at (¼, ¼, ¼). The steepest slope is the field along c at which the band's own path would run downhill throughout. Nothing is relaxed in a field, so it only estimates the intrinsic coercive field. Real films switch by nuclei and moving walls, at lower fields. The free path holds no atoms, and its barrier depends on the cell's size. It was searched with PET-MAD, on which its way between the saddles rests. The other methods have only the saddle that is highest in the main one. PET-MAD would relax an uncompensated vacancy as a charged one, so it searched with those filled, and DFT refined the summits with them empty. So a path that begins at such a vacancy wasn't looked for.", "known_errors": ["The checks against measurements give mean differences, for r²SCAN+rVV10 unless another method is named. Our marks were set beforehand. A value's is in brackets, and changes between compositions or stresses have to be within 50% of their size, with 80% going the right way.", "The polarisation by the tetragonal route, against spontaneous ones inferred from Y-doped HfO2 films: 12% off on 3 values (mark 20%). This met our marks.", "That polarisation, against √3 times the remanent one of (111) HfO2 films with Ce, Y or Zr: 2.1 times as large on 5 values (mark 20%); the changes are 46% off; 2 of 2 go the right way. This missed our marks. A remanent value counts only the part of a film that is polar and switches.", "The steepest slope of a uniform reversal's energy against its polarisation, on the route where it's least, against the coercive fields along c of (111) HfO2 films with Ce, Y or Zr: 7.7 times as large on 5 values (mark 50%). This missed our marks. Films switch by nuclei and moving walls.", "Barriers have no measured values. Other dopants weren't checked, nor the effects of vacancies or strain.", "VASP's r²SCAN+rVV10 differs by 4% on 22 barriers (of 74 meV per formula unit on average).", "In undoped crystals, on 24 barriers (of 106 meV per formula unit on average), the differences from the RPA are 5% for r²SCAN+rVV10, 7% for r²SCAN, 5% for PBEsol, 9% for LDA and 12% for HSE06.", "The free path is searched twice, the second time harder, and the lower sound one is kept. ", "Our DFT code warns that the Berry phases' mesh is coarse, but 2×2×4 k-points changed 15 polarisations by 0.3% at most.", "Another quasi-random arrangement of the dopants changed 48 uniform barriers by 11% on average, and 37 meV per formula unit at most."], "starting_state": {"r²SCAN+rVV10": {"a_b_c_A": [5.256, 5.056, 5.087], "volume_per_cation_site_A3": 33.8, "by_element": {"Mg": {"coordination": 5.6, "bond_A": 2.108, "bader_charge_e": 1.77}, "Zr": {"coordination": 6.6, "bond_A": 2.142, "bader_charge_e": 2.65}, "O": {"coordination": 3.4, "bond_A": 2.14, "bader_charge_e": -1.35}}, "mean_anion_shifts_from_fluorite_A": {"tetragonal_along_a": 0.35, "polar_along_c": 0.275, "antipolar_along_c": 0.274}}, "gap_eV": {"r²SCAN+rVV10": 1.73, "HSE06": 2.4}}, "uniform_reversal": {"by the tetragonal structure": {"motion": "The threefold oxygens go back through their fluorite sites, and the same layers end polar.", "barrier_meV_per_formula_unit": {"r²SCAN+rVV10": 38.4, "r²SCAN": 37.6, "PBEsol": 37.4, "HSE06": 37.0}, "polarisation_uC_per_cm2": {"r²SCAN+rVV10": 49.4, "r²SCAN": 47.5, "PBEsol": 50.3, "LDA": 52.1}, "steepest_slope_as_a_field_there_and_back_MV_per_cm": {"r²SCAN+rVV10": [8.6, 6.9], "r²SCAN": [8.6, 6.8], "PBEsol": [8.4, 7.1], "LDA": [7.5]}, "reversed_state's_energy_meV_per_formula_unit": {"r²SCAN+rVV10": 16.5, "r²SCAN": 16.2, "PBEsol": 14.7, "LDA": 15.6}, "r²SCAN+rVV10": {"tetragonal_minimum": "yes", "anions'_mean_travel_against_the_cations_A": 0.547, "effective_charge_of_an_anion_over_that_travel_e": -1.97, "images": {"charge_switched_uC_per_cm2": [0.0, 5.4, 11.6, 18.7, 25.4, 35.8, 46.5, 56.5, 66.3, 75.6, 84.3, 92.1, 98.9], "energy_meV_per_formula_unit": [0.0, 3.6, 13.7, 25.2, 28.9, 21.9, 15.4, 21.6, 33.2, 38.3, 32.3, 21.3, 16.5], "largest_force_left_eV_per_A": 0.05}}, "top": {"r²SCAN+rVV10": {"a_b_c_A": [5.232, 5.082, 5.092], "volume_per_cation_site_A3": 33.84, "by_element": {"Mg": {"coordination": 5.6, "bond_A": 2.115, "bader_charge_e": 1.77}, "Zr": {"coordination": 6.3, "bond_A": 2.136, "bader_charge_e": 2.65}, "O": {"coordination": 3.2, "bond_A": 2.136, "bader_charge_e": -1.35}}, "mean_anion_shifts_from_fluorite_A": {"tetragonal_along_a": 0.3, "polar_along_c": -0.137, "antipolar_along_c": -0.113}}, "gap_eV": {"r²SCAN+rVV10": 1.67, "HSE06": 2.34}}}, "with the layers changing roles": {"motion": "The spacer layers turn polar as the polar ones turn into spacers. Halfway is the Pbcn structure, or the tetragonal one where the antipolar shift vanishes.", "barrier_meV_per_formula_unit": {"r²SCAN+rVV10": 39.9, "r²SCAN": 38.5, "PBEsol": 40.1, "LDA": 38.1, "HSE06": 38.3}, "polarisation_uC_per_cm2": {"r²SCAN+rVV10": 50.6, "r²SCAN": 47.7, "PBEsol": 53.9, "LDA": 55.6}, "steepest_slope_as_a_field_there_and_back_MV_per_cm": {"r²SCAN+rVV10": [8.7, 4.5], "r²SCAN": [8.4, 4.1], "PBEsol": [4.2], "LDA": [8.5, 7.1]}, "reversed_state's_energy_meV_per_formula_unit": {"r²SCAN+rVV10": 24.5, "r²SCAN": 24.3, "PBEsol": 20.6, "LDA": 21.3}, "antipolar_shift_near_halfway_A": {"r²SCAN+rVV10": 0.01, "r²SCAN": 0.01, "PBEsol": 0.01, "LDA": 0.01}, "r²SCAN+rVV10": {"anions'_mean_travel_against_the_cations_A": 0.546, "effective_charge_of_an_anion_over_that_travel_e": -2.02, "images": {"charge_switched_uC_per_cm2": [0.0, 4.4, 8.9, 13.4, 18.2, 23.3, 29.0, 42.1, 49.9, 57.1, 64.0, 69.9, 75.8, 81.0, 86.2, 91.1, 96.1, 101.3], "energy_meV_per_formula_unit": [0.0, 2.5, 8.7, 17.0, 24.9, 29.7, 29.7, 25.2, 19.6, 18.2, 23.1, 31.1, 37.6, 39.9, 38.6, 34.6, 29.9, 26.1, 24.5], "largest_force_left_eV_per_A": 0.08}}, "top": {"r²SCAN+rVV10": {"a_b_c_A": [5.232, 5.088, 5.09], "volume_per_cation_site_A3": 33.87, "by_element": {"Mg": {"coordination": 4.8, "bond_A": 2.075, "bader_charge_e": 1.77}, "Zr": {"coordination": 6.3, "bond_A": 2.137, "bader_charge_e": 2.65}, "O": {"coordination": 3.3, "bond_A": 2.137, "bader_charge_e": -1.35}}, "mean_anion_shifts_from_fluorite_A": {"tetragonal_along_a": 0.302, "polar_along_c": -0.135, "antipolar_along_c": 0.119}}, "gap_eV": {"r²SCAN+rVV10": 1.54, "HSE06": 2.18}}}, "across the cation planes": {"motion": "The threefold oxygens go on through a plane of cations, by the Pbcm structure. That moves charge the opposite way to the other two routes.", "barrier_meV_per_formula_unit": {"r²SCAN+rVV10": 121.9, "r²SCAN": 134.1, "PBEsol": 124.8, "LDA": 119.7, "HSE06": 154.0}, "polarisation_uC_per_cm2": {"r²SCAN+rVV10": 65.5, "r²SCAN": 66.9, "PBEsol": 65.3, "LDA": 65.3}, "steepest_slope_as_a_field_there_and_back_MV_per_cm": {"r²SCAN+rVV10": [12.9, 12.6], "r²SCAN": [14.0, 13.7], "PBEsol": [13.6, 13.2], "LDA": [13.2, 12.9]}, "reversed_state's_energy_meV_per_formula_unit": {"r²SCAN+rVV10": 9.3, "r²SCAN": 9.1, "PBEsol": 8.4, "LDA": 9.0}, "r²SCAN+rVV10": {"anions'_mean_travel_against_the_cations_A": 0.716, "effective_charge_of_an_anion_over_that_travel_e": -1.99, "images": {"charge_switched_uC_per_cm2": [0.0, 8.3, 18.5, 31.5, 47.8, 66.9, 83.5, 99.4, 113.3, 123.1, 131.0], "energy_meV_per_formula_unit": [0.0, 7.2, 29.0, 63.5, 102.7, 121.7, 107.6, 72.3, 36.0, 15.7, 9.3], "largest_force_left_eV_per_A": 0.06}}, "top": {"r²SCAN+rVV10": {"a_b_c_A": [5.285, 5.015, 4.973], "volume_per_cation_site_A3": 32.95, "by_element": {"Mg": {"coordination": 5.0, "bond_A": 2.029, "bader_charge_e": 1.76}, "Zr": {"coordination": 6.0, "bond_A": 2.126, "bader_charge_e": 2.63}, "O": {"coordination": 3.1, "bond_A": 2.112, "bader_charge_e": -1.34}}, "mean_anion_shifts_from_fluorite_A": {"tetragonal_along_a": 0.366, "polar_along_c": 0.627, "antipolar_along_c": 0.627}}, "gap_eV": {"r²SCAN+rVV10": 1.54, "HSE06": 2.17}}}}, "easiest_uniform_route": {"r²SCAN+rVV10": "by the tetragonal structure or with the layers changing roles (within 2 meV)", "r²SCAN": "by the tetragonal structure or with the layers changing roles (within 2 meV)", "PBEsol": "by the tetragonal structure", "HSE06": "by the tetragonal structure or with the layers changing roles (within 2 meV)"}, "lowest_free_path_found": {"search": "PET-MAD relaxed 14 paths, towards 3 reversed states. The one that was kept, by its r²SCAN+rVV10 top, began as the route by the tetragonal structure, taken as a moving front. It has 2 high summits in PET-MAD, of which r²SCAN+rVV10 refined 1.", "barrier_meV_per_formula_unit": {"r²SCAN+rVV10": 34.8, "r²SCAN": 34.9, "PBEsol": 33.7, "LDA": 29.8, "HSE06": 34.6}, "r²SCAN+rVV10": {"barrier_eV_per_cell": 1.11, "barrier_over_the_lowest_uniform_one": 0.91, "rows_of_oxygen_at_the_top": {"under a fifth of the way": 0, "on their way": 5, "over four fifths of the way": 3}}, "top": {"r²SCAN+rVV10": {"a_b_c_A": [5.222, 5.086, 5.088], "volume_per_cation_site_A3": 33.78, "by_element": {"Mg": {"coordination": 5.4, "bond_A": 2.116, "bader_charge_e": 1.77}, "Zr": {"coordination": 6.3, "bond_A": 2.139, "bader_charge_e": 2.65}, "O": {"coordination": 3.3, "bond_A": 2.139, "bader_charge_e": -1.35}}, "mean_anion_shifts_from_fluorite_A": {"tetragonal_along_a": 0.296, "polar_along_c": -0.133, "antipolar_along_c": -0.105}}, "gap_eV": {"r²SCAN+rVV10": 1.67, "HSE06": 2.33}}}, "changes": {"from": "ZrO2 with Mg on 3.12% of the cation sites and compensating vacancies on 1.56% of the O sites, stress-free", "the barrier to uniform reversal by the tetragonal structure, in meV per formula unit": {"r²SCAN+rVV10": 7.6, "r²SCAN": 6.7, "PBEsol": 7.3, "HSE06": 6.5, "methods_agree_on_the_sign": "yes"}, "the barrier to uniform reversal with the layers changing roles, in meV per formula unit": {"r²SCAN+rVV10": -1.3, "r²SCAN": -1.2, "PBEsol": -0.3, "LDA": -1.0, "HSE06": -1.3, "methods_agree_on_the_sign": "too close to tell"}, "the barrier to uniform reversal across the cation planes, in meV per formula unit": {"r²SCAN+rVV10": -3.0, "r²SCAN": -1.8, "PBEsol": -4.5, "LDA": -6.9, "HSE06": -1.0, "methods_agree_on_the_sign": "too close to tell"}, "the barrier on the lowest free path found, in meV per formula unit": {"r²SCAN+rVV10": 6.5, "r²SCAN": 5.9, "PBEsol": 6.0, "LDA": 7.2, "HSE06": 5.8, "methods_agree_on_the_sign": "yes"}, "the polarisation that reverses by the tetragonal structure, in μC/cm²": {"r²SCAN+rVV10": 0.1, "r²SCAN": 0.1, "PBEsol": 0.3, "LDA": 0.4, "methods_agree_on_the_sign": "too close to tell"}, "the polarisation that reverses across the cation planes, in μC/cm²": {"r²SCAN+rVV10": -0.1, "r²SCAN": -0.1, "PBEsol": -0.1, "LDA": -0.2, "methods_agree_on_the_sign": "too close to tell"}}, "r²SCAN+rVV10_structure_at_the_top_by_the_tetragonal_structure": {"cell_A": [[10.464, 0.0, 0.0], [0.0, 10.164, 0.0], [0.0, 0.0, 10.183]], "fractional_positions": {"Mg": "0.9966 0.0184 0.0438", "Zr": "0.9916 0.0042 0.5294; 0.0065 0.2416 0.2758; 0.0104 0.2364 0.7828; 0.9899 0.5050 0.0289; 0.9931 0.4930 0.5147; 0.0091 0.7543 0.2705; 0.0194 0.7291 0.7614; 0.2554 0.0044 0.2740; 0.2575 0.0067 0.7831; 0.2395 0.2445 0.0277; 0.2378 0.2476 0.5299; 0.2547 0.5057 0.2778; 0.2638 0.5061 0.7826; 0.2363 0.7528 0.0265; 0.2451 0.7516 0.5253; 0.4931 0.0058 0.0282; 0.4878 0.0086 0.5279; 0.5047 0.2484 0.2778; 0.5087 0.2507 0.7765; 0.4900 0.5067 0.0304; 0.4898 0.5055 0.5249; 0.5068 0.7495 0.2788; 0.5169 0.7473 0.7807; 0.7583 0.0021 0.2712; 0.7444 0.0099 0.7672; 0.7473 0.2403 0.0240; 0.7421 0.2508 0.5203; 0.7491 0.5051 0.2721; 0.7634 0.5053 0.7764; 0.7425 0.7422 0.0371; 0.7515 0.7496 0.5256", "O": "0.1452 0.1245 0.1564; 0.1025 0.1157 0.4020; 0.1418 0.1107 0.6507; 0.1091 0.1108 0.9039; 0.0829 0.3628 0.1279; 0.1558 0.3664 0.3829; 0.0778 0.3497 0.6248; 0.1701 0.3525 0.8705; 0.1426 0.6196 0.1473; 0.1019 0.6194 0.3966; 0.1496 0.6155 0.6498; 0.1118 0.6072 0.8976; 0.0924 0.8661 0.1286; 0.1633 0.8611 0.3752; 0.0879 0.8536 0.6187; 0.1528 0.8546 0.8696; 0.3944 0.1358 0.1477; 0.3508 0.1374 0.3977; 0.3904 0.1406 0.6494; 0.3584 0.1380 0.9001; 0.3324 0.3940 0.1245; 0.4084 0.3930 0.3753; 0.3300 0.3981 0.6229; 0.4198 0.3986 0.8731; 0.3981 0.6352 0.1528; 0.3529 0.6353 0.3993; 0.4014 0.6401 0.6501; 0.3602 0.6414 0.9013; 0.3406 0.8919 0.1259; 0.4116 0.8931 0.3803; 0.3350 0.8969 0.6270; 0.4161 0.8944 0.8749; 0.6422 0.1150 0.1456; 0.6016 0.1165 0.3958; 0.6392 0.1246 0.6450; 0.6044 0.1166 0.8963; 0.5879 0.3676 0.1325; 0.6565 0.3610 0.3782; 0.5822 0.3650 0.6267; 0.6710 0.3553 0.8720; 0.6028 0.6142 0.3925; 0.6513 0.6244 0.6520; 0.6127 0.6158 0.9085; 0.5892 0.8559 0.1260; 0.6639 0.8602 0.3796; 0.5936 0.8722 0.6331; 0.6765 0.8598 0.8788; 0.8879 0.1429 0.1527; 0.8531 0.1256 0.4018; 0.8898 0.1308 0.6498; 0.8571 0.1131 0.8990; 0.8293 0.3984 0.1168; 0.9033 0.3814 0.3746; 0.8305 0.3913 0.6243; 0.9180 0.3898 0.8756; 0.8885 0.6341 0.1508; 0.8495 0.6266 0.3999; 0.9015 0.6229 0.6434; 0.8655 0.6499 0.8940; 0.8436 0.8898 0.1252; 0.9078 0.8815 0.3890; 0.8504 0.8760 0.6566"}}, "run_times": ["tighter r²SCAN+rVV10 relaxations of the phases in our DFT code, 4 runs (94 atoms): 45 to 77 s each on 8 vCPUs (AMD EPYC 9755).", "one route's r²SCAN+rVV10 relaxations and elastic bands in our DFT code, with starts and steps from PET-MAD, 3 runs (94 atoms): 1,478 to 3,472 s each on 8 vCPUs (AMD EPYC 9755).", "a search for paths with PET-MAD, and its r²SCAN+rVV10 saddles in our DFT code, 2 runs (94 atoms): 1,260 to 1,952 s each on 16 vCPUs (AMD EPYC 9755).", "r²SCAN+rVV10 single points in our DFT code, with a search for lower electronic states and Bader charges (94 atoms): 2,533 s on 8 vCPUs (AMD EPYC 9755).", "the phases, bands and saddle relaxed again in r²SCAN, in our DFT code, with steps from PET-MAD (94 atoms): 3,422 s on 8 vCPUs (AMD EPYC 9755).", "tighter r²SCAN relaxations of the phases in our DFT code (94 atoms): 220 s on 8 vCPUs (AMD EPYC 9755).", "r²SCAN single points in our DFT code, with a search for lower electronic states (94 atoms): 585 s on 8 vCPUs (AMD EPYC 9755).", "the phases, bands and saddle relaxed again in PBEsol, in our DFT code, with steps from PET-MAD (94 atoms): 1,830 s on 8 vCPUs (AMD EPYC 9755).", "tighter PBEsol relaxations of the phases in our DFT code (94 atoms): 125 s on 8 vCPUs (AMD EPYC 9755).", "PBEsol single points in our DFT code, with a search for lower electronic states (94 atoms): 138 s on 8 vCPUs (AMD EPYC 9755).", "the phases, bands and saddle relaxed again in LDA, in our DFT code, with steps from PET-MAD (94 atoms): 2,752 s on 8 vCPUs (AMD EPYC 9755).", "tighter LDA relaxations of the phases in our DFT code (94 atoms): 180 s on 8 vCPUs (AMD EPYC 9755).", "LDA single points in our DFT code, with a search for lower electronic states (94 atoms): 134 s on 8 vCPUs (AMD EPYC 9755).", "HSE06 single points in our DFT code, with a search for lower electronic states (94 atoms): 112 s on one H100.", "r²SCAN+rVV10 single points in our DFT code, with a search for lower electronic states and Berry phases (94 atoms): 2,229 s on 8 vCPUs (AMD EPYC 9755).", "r²SCAN single points in our DFT code, with a search for lower electronic states and Berry phases (94 atoms): 2,198 s on 8 vCPUs (AMD EPYC 9755).", "PBEsol single points in our DFT code, with a search for lower electronic states and Berry phases (94 atoms): 630 s on 8 vCPUs (AMD EPYC 9755).", "LDA single points in our DFT code, with a search for lower electronic states and Berry phases (94 atoms): 389 s on 8 vCPUs (AMD EPYC 9755)."]}